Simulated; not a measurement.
{"formula": "ErNiSi3", "space_group": "Cmmm", "property": "optical response and colour of a metal", "method": {"name": "r²SCAN", "program": "our DFT code", "known_error": "In our tests on 21 metals, its reflectance near 633 nm missed the measured one by 4 percentage points in the median, but by 19 to 28 in copper, TiN and AuAl₂, and in an earlier test by 38 in VN."}, "notes": ["The spectrum is that of independent particles, without local fields or spin–orbit coupling. The free electrons' damping isn't calculated, but taken as 0.1 eV. The transitions between bands are smeared by 0.1 eV, and their lifetimes, which would smooth peaks and dips, are left out.", "A reflectance is a flat surface's at normal incidence, and the colour is that of its mirror reflection in daylight. They and ε are means over polarisations. The film is free-standing and has that mean ε, and the sunlight is AM1.5G. The sphere is far smaller than the wavelength, and a value for a range is a mean over photon energy.", "The 4f electrons of Er are held in the core, so every transition from or to them is missing.", "The lowest plasmon is taken as the first energy at which ε₁ rises through zero with an ε₂ under 2, or under 5 if that zero is sharp. The strongest peak of energy loss can lie far higher. Over 8 eV ε₁ often grazes zero, so the plasmon can be many eV wide, and another zero could have counted. Its energy hasn't been tested against measurement.", "The remaining notes are on the crystal's structure and ground state.", "Er is calculated as trivalent, with its 4f electrons held in the core, so their moment and levels are left out. Its PAW file is pslibrary's, regenerated with an added f projector that was set by agreement with VASP."], "structure": {"cell": {"a": 3.899, "b": 20.847, "c": 3.918}, "sites": [["Er", "4i", 0, 0.1688, 0], ["Ni", "4j", 0, 0.3894, 0.5], ["Si", "4i", 0, 0.4436, 0], ["Si", "4j", 0, 0.0565, 0.5], ["Si", "4j", 0, 0.2822, 0.5]], "relaxed_in": "r²SCAN", "starting_structure": "a measured one from the Crystallography Open Database"}, "values": {"unscreened_plasma_energy_of_free_electrons_eV": 4.31, "least_unscreened_plasma_energy_over_polarisations_eV": 2.65, "polarisation_of_plasmon_and_onset": "along a", "lowest_plasmon_eV": 17.79, "interband_onset_eV": null, "reflectance_percent": {"450 nm": 51, "550 nm": 51, "633 nm": 50, "650 nm": 50}, "permittivity_at_633_nm": {"ε1": 8.1, "ε2": 20}, "interband_ε2": {"0.5 eV": 34, "0.75 eV": 24, "1 eV": 16, "1.25 eV": 19, "1.5 eV": 18, "2 eV": 20, "3 eV": 17, "5 eV": 12}, "colour_CIELAB": {"L*": 76, "a*": 0, "b*": 0, "C*": 0}, "sunlight_absorbed_by_an_opaque_piece_percent": 47, "daylight_through_a_10_nm_film_percent": 22, "width_of_hyperbolic_range_eV": 0.0, "absorption_of_a_small_sphere_in_water_um2_per_um3": {"400 to 700 nm": 12, "700 to 1350 nm": 5.5}, "mean_interband_ε2_from_800_to_2500_nm": 21}, "ground_state": {"method": "r²SCAN", "program": "our DFT code", "energy_above_hull_meV_per_atom": 0, "magnetic_order_without_4f_moments": "none"}, "notes_on_the_results": {"notes": ["The free electrons' plasma energy is 4.31 eV (5.1 along a, 2.7 along b and 4.7 along c). The plasmon is given for light polarised along a, where the crystal conducts best. That polarisation's ε₁ first rises through zero at 1.20 eV, but with an ε₂ of 21 that is too damped to count as a plasmon. The lowest zero that is sharp, or has little loss, is the plasmon at 17.79 eV.", "For light polarised along a, the ε₂ of the transitions between bands is already over 1 at 0.3 eV, the lowest energy that is looked at, so no onset is given. A clear window, in which it stays under 1 just above the plasmon, is looked for only where the plasmon lies under 5 eV.", "At 633 nm, depending on the polarisation, it reflects 52% along a, 46% along b and 53% along c, a contrast of 7 points.", "The absorption of a small sphere of it in water has no strong, clear peak between 0.5 and 5 eV, but rises to 43 μm² per μm³ by 5 eV. The sphere's plasmon needs ε₁ near −3.5 and a small ε₂.", "From 2.30 eV to 4.82 eV, ε₁ is negative for one polarisation and positive for another, and that is the widest of several such stretches. But to count as hyperbolic it has to be larger in size than ε₂ in both, and no such range is 0.05 eV wide. Within that stretch it comes nearest at 2.92 eV, where ε is 1.5 + 17i along a, 6.5 + 20i along b and −3.0 + 15i along c."]}, "run_times": {"this_property": ["Our DFT code, r²SCAN single point with independent-particle optics (10 atoms, 432 k-points, 69 empty bands): 19 min on 4 vCPUs (AMD EPYC)."]}}